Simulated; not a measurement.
{"formula": "Ba8Rh2Ir", "space_group": "C2/m", "property": "plasma frequency and Fermi velocity", "method": {"name": "r²SCAN+rVV10", "program": "The DFT code and BoltzTraP2 26.3.1", "known_error": "In our tests on 28 metals, its plasma frequencies missed the measured ones by 13% in the median and were mostly too high, most of all in the magnets Fe and FeSn, at 1.7 and 2.6 times the measured."}, "notes": ["BoltzTraP2 interpolated the bands from 362 irreducible k-points. The sums over the Fermi surface are at 300 K, without spin–orbit coupling. The plasma frequency is Drude's, unscreened. All electrons are taken to have one mean free path λ, which isn't calculated. Correlations that make electrons heavier are left out.", "These are the figures of the magnetic order that is given, and can change much with that order."], "caution": "The crystal's structure or ground state is in some doubt; see the notes after the results.", "values": {"plasma_frequency_eV": 1.63, "rms_fermi_velocity_1e5_m_per_s": 2.57, "resistivity_times_mean_free_path_1e-16_ohm_m2": 50.7, "lowest_plasma_frequency_eV": 1.33, "highest_plasma_frequency_eV": 1.91, "resistivity_times_mean_free_path_along_best_axis_1e-16_ohm_m2": 40.5, "resistivity_times_mean_free_path_along_worst_axis_1e-16_ohm_m2": 66.2, "spin_polarisation_of_current_percent": 9}, "structure": {"cell": {"a": 13.333, "b": 9.664, "c": 7.584, "beta": 99.77}, "sites": [["Ba", "4i", 0.1642, 0, 0.3104], ["Ba", "4i", 0.4216, 0, 0.7454], ["Ba", "8j", 0.1306, 0.2028, 0.8275], ["Rh", "4i", 0.3161, 0, 1.0253], ["Ir", "2a", 0, 0, 0]], "relaxed_in": "r²SCAN+rVV10", "starting_structure": "a calculated one from the Alexandria database"}, "ground_state": {"method": "r²SCAN+rVV10", "program": "dft", "energy_above_hull_meV_per_atom": 54, "magnetic_order": "ferromagnetic", "kind_of_order_is_decided_in_this_method": false}, "notes_on_the_results": {"notes": ["The plasma frequency is 1.91 eV at 11° from a, 1.61 at 11° from the normal to the ab plane and 1.33 along b, with a root mean square of 1.63.", "The resistivity times λ is 40.5 × 10⁻¹⁶ Ω m² at 20° from a, 51.7 at 20° from the normal to the ab plane and 66.2 along b, with a harmonic mean of 50.7.", "The mean plasma frequency is 1.21 eV for the majority spin and 1.10 eV for the minority spin, which add in squares. In these sums the two spins have 0.30 and 0.37 states per eV and atom, with root-mean-square velocities of 2.83 and 2.34 × 10⁵ m/s. With one relaxation time, the current's spin polarisation is 9%, in favour of the majority spin.", "The remaining notes are on the crystal's structure and ground state.", "The crystal's relaxation moved far from the starting structure.", "The magnetic order is undecided, since no order with opposed spins was tried. DFT often gives a metal weak moments that the real one lacks, so this one's may not be real."]}, "run_times": {"this_property": ["r²SCAN+rVV10 single point with band energies, 5 runs (11 atoms, 192 k-points, spin-polarised): from 67 s (bands at 55 k-points) to 2.3 min (bands at 320 k-points) on 16 vCPUs (AMD EPYC), summing to 8.6 min.", "BoltzTraP2, band interpolation and Boltzmann transport, 3 runs (11 atoms, 11 bands): from 4 s (55 irreducible k-points) to 5 s (362 irreducible k-points) on 4 vCPUs (AMD EPYC), summing to 13 s.", "Together these used 2.3 vCPU-hours."]}}